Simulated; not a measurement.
{"formula": "Tl2PbBeCl6", "space_group": "R3", "property": "band gap", "method": {"name": "HSE06, without phonons or spin–orbit coupling, but for the values that name the coupling", "program": "dft", "known_error": "In our tests on ten halides of Tl or Pb, HSE06 without spin–orbit coupling missed the measured gap by 0.3 eV on average, either way."}, "notes": ["The change that spin–orbit coupling makes to the gap is from HSE06 made self-consistent with it.", "In our tests on five halides of Tl or Pb, HSE06's gap with the coupling was 0.4 to 1.0 eV narrower than the measured one.", "Coordinates of k are in the reciprocal axes of the conventional cell."], "caution": "The crystal's structure or ground state is in some doubt; see the notes after the results.", "values": {"band_gap_eV": 4.75, "gap_type": "direct", "valence_top_at": "zone-boundary point k = (0, 0, 1.5)", "conduction_bottom_at": "zone-boundary point k = (0, 0, 1.5)", "least_direct_gap_eV": 4.75, "band_gap_with_spin_orbit_eV": 4.46, "gap_type_with_spin_orbit": "indirect, but nearly direct", "least_direct_gap_with_spin_orbit_eV": 4.47}, "structure": {"cell": {"a": 7.356, "c": 19.475}, "sites": [["Tl", "3a", 0, 0, 0], ["Tl", "3a", 0, 0, 0.4835], ["Pb", "3a", 0, 0, 0.7078], ["Be", "3a", 0, 0, 0.2651], ["Cl", "9b", -0.0095, 0.5835, 0.4457], ["Cl", "9b", 0.044, 0.4468, 0.9381]], "relaxed_in": "r²SCAN+rVV10", "starting_structure": "a calculated one from the Alexandria database"}, "ground_state": {"method": "r²SCAN+rVV10", "program": "dft", "energy_above_hull_meV_per_atom": 123, "band_gap_eV": 4.13, "band_gap_with_spin_orbit_eV": 3.85, "magnetic_order": "none"}, "notes_on_the_results": {"notes": ["The remaining notes are on the crystal's structure and ground state.", "The crystal's relaxation moved far from the starting structure."]}, "run_times": {"this_property": ["HSE06 single point with band energies, 2 runs (10 atoms, 16 k-points): 19 s (bands at 2 k-points) and 30 s (bands at 3 k-points) on 16 vCPUs (Intel Xeon).", "HSE06+SOC single point with band energies (10 atoms, 16 k-points, bands at 3 k-points): 3.5 min on 16 vCPUs (Intel Xeon).", "Together these used 69 vCPU-minutes."]}}